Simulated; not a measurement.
{"formula": "Y4RhInGe4", "space_group": "C2/m", "property": "electric field gradients and quadrupole couplings", "method": {"name": "r²SCAN", "program": "dft", "known_error": "In our tests on 74 crystals, 83 quadrupole couplings of various elements lay typically 10% from the measured ones, and within 25% four times in five, though small ones can be far off."}, "notes": ["The gradients are for atoms at rest. Vzz is the tensor's principal value of largest size. A coupling is the size of eQVzz/h, for the isotope's tabulated quadrupole moment Q (Stone, IAEA, INDC(NDS)-0833, 2021). A site's number counts its element's sites in the structure's order.", "Spin–orbit coupling is left out, which can move the gradients at and beside In. In our tests it moved some heavy elements' by next to nothing, and Bi's in Bi₂Se₃ by over half."], "caution": "Some of these results are doubtful; see the notes after them.", "values": {"sites": {"Y1": {"Vzz_1e21_V_per_m2": -1.42, "asymmetry": 0.38}, "Y2": {"Vzz_1e21_V_per_m2": 1.37, "asymmetry": 0.05}, "Y3": {"Vzz_1e21_V_per_m2": 3.39, "asymmetry": 0.45}, "Y4": {"Vzz_1e21_V_per_m2": 4.77, "asymmetry": 0.93}, "Rh": {"Vzz_1e21_V_per_m2": 4.83, "asymmetry": 0.59}, "In1": {"Vzz_1e21_V_per_m2": -9.69, "asymmetry": 0.43, "Vzz_axis": "along b", "isotope": "115In", "quadrupole_coupling_size_MHz": 181, "highest_NQR_line_MHz": 29.7}, "In2": {"Vzz_1e21_V_per_m2": -6.16, "asymmetry": 0.91, "Vzz_axis": "along b", "isotope": "115In", "quadrupole_coupling_size_MHz": 115, "highest_NQR_line_MHz": 17.8}, "Ge1": {"Vzz_1e21_V_per_m2": -9.55, "asymmetry": 0.63, "isotope": "73Ge", "quadrupole_coupling_size_MHz": 45.2, "highest_NQR_line_MHz": 7.29}, "Ge2": {"Vzz_1e21_V_per_m2": -11.1, "asymmetry": 0.91, "isotope": "73Ge", "quadrupole_coupling_size_MHz": 52.5, "highest_NQR_line_MHz": 8.13}, "Ge3": {"Vzz_1e21_V_per_m2": -8.97, "asymmetry": 0.6, "isotope": "73Ge", "quadrupole_coupling_size_MHz": 42.5, "highest_NQR_line_MHz": 6.88}, "Ge4": {"Vzz_1e21_V_per_m2": 9.98, "asymmetry": 0.73, "isotope": "73Ge", "quadrupole_coupling_size_MHz": 47.3, "highest_NQR_line_MHz": 7.53}}}, "structure": {"cell": {"a": 20.307, "b": 4.252, "c": 10.306, "beta": 105.05}, "sites": [["Y", "4i", 0.2782, 0, 0.1563], ["Y", "4i", 0.3711, 0, 0.5075], ["Y", "4i", 0.373, 0, 0.8605], ["Y", "4i", 0.4579, 0, 0.2269], ["Rh", "4i", 0.2408, 0, 0.6055], ["In", "2a", 0, 0, 0], ["In", "2c", 0, 0, 0.5], ["Ge", "4i", 0.063, 0, 0.2817], ["Ge", "4i", 0.1337, 0, 0.6903], ["Ge", "4i", 0.1456, 0, 0.9518], ["Ge", "4i", 0.1956, 0, 0.3502]], "relaxed_in": "r²SCAN", "starting_structure": "a guess, made by putting other elements into another crystal's structure, and relaxing or resizing it with learned potentials"}, "ground_state": {"method": "r²SCAN", "program": "dft", "energy_above_hull_meV_per_atom": 0, "magnetic_order": "none"}, "notes_on_the_results": {"notes": ["By Löwdin's projections, In1's p orbital along the axis of Vzz holds 0.90 electrons, and the two across it 0.65 each on average; In2's p orbital along the axis of Vzz holds 0.88 electrons, and the two across it 0.66 each on average. These counts move charge from anions to cations, so they compare only between sites with like neighbours, and to about 0.03 electron. In our tests such counts followed large changes of a gradient, but not always those of about 10%.", "At Y1, Y2, Y3, Y4, Rh, Ge1, Ge2, Ge3 and Ge4, a coarser mesh of k-points may change the gradient by up to a quarter, or by 0.04 × 10²¹ V/m² where it is small.", "Where the asymmetry is near 1, Vzz's sign and axis say little."]}, "run_times": {"this_property": ["r²SCAN single point with electric field gradients, 2 runs (20 atoms): 34 s (225 k-points) and 75 s (525 k-points) on 16 vCPUs (Intel Xeon).", "r²SCAN single point (20 atoms, 225 k-points): 30 s on 16 vCPUs (AMD EPYC).", "Together these used 37 vCPU-minutes."]}}